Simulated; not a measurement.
{"formula": "KGdPdO3", "space_group": "C2/m", "property": "electronic permittivity and Born charges", "method": {"name": "HSE06 perturbation theory, with the ions held, on the structure from r²SCAN, in its magnetic order", "program": "dft", "known_error": "In our tests of HSE06 on 15 magnetic insulators, beside four in which it gave no value or didn't finish, the electronic permittivity was typically 6% from the measured one, and no crystal's mean error was much over 10%, except in two compounds of Eu, whose values were 20 and 51% too high."}, "notes": ["The indices and the reflectance, at normal incidence, hold well below the gap and above the vibrations, and the polarisability is by Clausius and Mossotti's relation. A single permittivity is a mean over directions, and the single index and the reflectance follow from the mean electronic permittivity. The principal indices are listed lowest first, and the birefringence is their spread.", "Tensors have x along a and y in the plane of a and b, and a Born tensor is that of the atom at its site's listed position, with a row for each direction of the field. An element's sites are numbered in the structure's order.", "The structure's stability wasn't tested in HSE06.", "The remaining notes are on the crystal's structure and ground state.", "r²SCAN can choose the wrong magnetic order, or give one to a crystal that really has none."], "caution": "Some of these results are doubtful; see the notes after them.", "values": {"electronic_permittivity": 4.42, "refractive_index": 2.1, "principal_refractive_indices": [1.896, 2.153, 2.243], "birefringence": 0.347, "reflectance_below_the_gap": 0.126, "electronic_polarisability_Å3_per_formula_unit": 11.5, "electronic_permittivity_tensor": [[4.62, 0, 0.13], [0, 5.03, 0], [0.13, 0, 3.61]], "born_charges_e": [{"site": "K", "mean": 1.28, "tensor": [[1.2, 0, 0.09], [0, 1.09, 0], [0.03, 0, 1.55]]}, {"site": "Gd", "mean": 3.82, "tensor": [[4.61, 0, -0.21], [0, 4.02, 0], [0.09, 0, 2.83]]}, {"site": "Pd", "mean": 1.5, "tensor": [[2.09, 0, 0.61], [0, 2.64, 0], [0.53, 0, -0.24]]}, {"site": "O1", "mean": -2.18, "tensor": [[-1.54, 0, -0.1], [0, -3.88, 0], [-0.09, 0, -1.11]]}, {"site": "O2", "mean": -2.34, "tensor": [[-3.8, 0, -0.33], [0, -1.82, 0], [-0.37, 0, -1.4]]}, {"site": "O3", "mean": -2.08, "tensor": [[-2.56, 0, -0.06], [0, -2.05, 0], [-0.18, 0, -1.63]]}]}, "structure": {"cell": {"a": 13.033, "b": 3.908, "c": 7.337, "beta": 104.48}, "sites": [["K", "4i", 0.1436, 0, 0.0635], ["Gd", "4i", 0.15, 0, 0.5768], ["Pd", "4i", 0.4929, 0, 0.7245], ["O", "4i", 0.0064, 0, 0.3115], ["O", "4i", 0.3293, 0, 0.6319], ["O", "4i", 0.3471, 0, 0.2268]], "relaxed_in": "r²SCAN", "starting_structure": "a measured one from the Crystallography Open Database"}, "ground_state": {"method": "r²SCAN", "program": "dft", "energy_above_hull_meV_per_atom": 6, "magnetic_order": "antiferromagnetic"}, "notes_on_the_results": {"notes": ["Where the gap without exact exchange is narrow or closed, as it is here, HSE06's electronic permittivity can be far off.", "The remaining notes are on the crystal's structure and ground state.", "At its size, the gap in r²SCAN is typically 20 to 40% too narrow, by our tests, and can be under half the real one."]}, "run_times": {"this_property": ["HSE06 single point (12 atoms, 60 k-points, spin-polarised): 84 s on 16 vCPUs (Intel Xeon).", "HSE06 DFPT permittivity and Born charges with their ground state (12 atoms, 60 k-points, further k-points of its own for the field's response, spin-polarised): 12 min on 32 vCPUs (AMD EPYC).", "Together these used 7.0 vCPU-hours."]}}